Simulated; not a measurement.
{"series": "recombinative desorption, as the crystal changes (reaction: H* + H* → H₂(g); face: (001)-2×1; cover of the other sites: none; site: neighbouring atoms of two dimers in one row; strain: strained by −3.0% in its plane)", "what_changes": "the crystal", "about": "These values are gathered from the members' own records, and the series may have further members that aren't given here. A pair of members is compared in the methods that have both. The methods disagree on it if two put it in opposite orders, each by more than any stated margin, and it's otherwise too close to tell if one is within that margin. Signs are counted likewise. A percentage is null where the mean size is within the margin. Agreement between methods doesn't show that they're right.", "quantities": [{"quantity": "the barrier from the lowest earlier minimum on the surface to the saddle, in eV", "methods_and_checks": ["Plane-wave PAW DFT on slabs in the DFT code, with no zero-point terms. A learned potential proposed the structures, r²SCAN+rVV10 converged them, and any other method is a single point on those. This sort of step missed our check against measurements. Against 6 measured barriers to the desorption of H₂ from Si, Ge and diamond, and of HCl and HBr from Ge, with zero-point terms added and the lowest of our mechanisms for each, r²SCAN+rVV10 was off by 0.33 eV on average (15% of their mean size), and too high in 4. On the same structures the error was 0.34 eV (15%) in HSE06-D3(BJ), 0.43 eV (19%) in rev-vdW-DF2, 0.49 eV (21%) in RPBE. Of 8 differences over 0.3 eV between those cases, r²SCAN+rVV10 had the right sign in 8, and was off by 0.63 eV (39%) on average. Most of the references rest on desorption peaks with an assumed prefactor, and are uncertain by about 15%. The largest misses, on diamond, are each for one mechanism. RPBE has no dispersion term, so can put a state that dispersion binds, as it does a large adsorbed molecule, far too high. The methods' agreement is therefore also counted without it."], "members": [{"member": "Ge, at neighbouring atoms of two dimers in one row (Ge–H and Ge–H)", "note": "Its own record lists a doubt. The program warned of one of its states in HSE06-D3(BJ).", "r²SCAN+rVV10": 1.82, "HSE06-D3(BJ)": 1.97, "rev-vdW-DF2": 0.95, "RPBE": 0.92}, {"member": "Si, at neighbouring atoms of two dimers in one row (Si–H and Si–H)", "note": "Its own record lists a doubt.", "r²SCAN+rVV10": 2.04, "HSE06-D3(BJ)": 1.96, "rev-vdW-DF2": 1.63, "RPBE": 1.66}], "agreement": {"margin": 0.03, "all methods but RPBE": {"on_each_member's_sign": {"agree": 2, "disagree": 0}, "on_each_pair's_order": {"agree": 0, "disagree": 0, "too_close_to_tell": 1}}, "all methods": {"on_each_member's_sign": {"agree": 2, "disagree": 0}, "on_each_pair's_order": {"agree": 0, "disagree": 0, "too_close_to_tell": 1}}, "HSE06-D3(BJ) against r²SCAN+rVV10": {"on_each_member's_sign": {"agree": 2, "disagree": 0}, "on_each_pair's_order": {"agree": 0, "disagree": 0, "too_close_to_tell": 1}, "mean_difference": 0.035, "mean_absolute_difference_as_percent_of_the_mean_size": 6.0, "mean_absolute_difference_in_changes_between_members_as_percent_of_their_mean_size": 104.5}, "rev-vdW-DF2 against r²SCAN+rVV10": {"on_each_member's_sign": {"agree": 2, "disagree": 0}, "on_each_pair's_order": {"agree": 1, "disagree": 0}, "mean_difference": -0.64, "mean_absolute_difference_as_percent_of_the_mean_size": 33.2, "mean_absolute_difference_in_changes_between_members_as_percent_of_their_mean_size": 209.1}, "RPBE against r²SCAN+rVV10": {"on_each_member's_sign": {"agree": 2, "disagree": 0}, "on_each_pair's_order": {"agree": 1, "disagree": 0}, "mean_difference": -0.64, "mean_absolute_difference_as_percent_of_the_mean_size": 33.2, "mean_absolute_difference_in_changes_between_members_as_percent_of_their_mean_size": 236.4}}}, {"quantity": "the largest rise on the whole way from the reactants to the products, any desorption included, in eV", "methods_and_checks": ["Plane-wave PAW DFT on slabs in the DFT code, with no zero-point terms. A learned potential proposed the structures, r²SCAN+rVV10 converged them, and any other method is a single point on those. This sort of step missed our check against measurements. Against 6 measured barriers to the desorption of H₂ from Si, Ge and diamond, and of HCl and HBr from Ge, with zero-point terms added and the lowest of our mechanisms for each, r²SCAN+rVV10 was off by 0.33 eV on average (15% of their mean size), and too high in 4. On the same structures the error was 0.34 eV (15%) in HSE06-D3(BJ), 0.43 eV (19%) in rev-vdW-DF2, 0.49 eV (21%) in RPBE. Of 8 differences over 0.3 eV between those cases, r²SCAN+rVV10 had the right sign in 8, and was off by 0.63 eV (39%) on average. Most of the references rest on desorption peaks with an assumed prefactor, and are uncertain by about 15%. The largest misses, on diamond, are each for one mechanism. RPBE has no dispersion term, so can put a state that dispersion binds, as it does a large adsorbed molecule, far too high. The methods' agreement is therefore also counted without it."], "members": [{"member": "Ge, at neighbouring atoms of two dimers in one row (Ge–H and Ge–H)", "note": "Its own record lists a doubt. The program warned of one of its states in HSE06-D3(BJ).", "r²SCAN+rVV10": 1.82, "HSE06-D3(BJ)": 1.97, "rev-vdW-DF2": 0.95, "RPBE": 0.92}, {"member": "Si, at neighbouring atoms of two dimers in one row (Si–H and Si–H)", "note": "Its own record lists a doubt.", "r²SCAN+rVV10": 2.04, "HSE06-D3(BJ)": 1.96, "rev-vdW-DF2": 1.63, "RPBE": 1.66}], "agreement": {"margin": 0.03, "all methods but RPBE": {"on_each_member's_sign": {"agree": 2, "disagree": 0}, "on_each_pair's_order": {"agree": 0, "disagree": 0, "too_close_to_tell": 1}}, "all methods": {"on_each_member's_sign": {"agree": 2, "disagree": 0}, "on_each_pair's_order": {"agree": 0, "disagree": 0, "too_close_to_tell": 1}}, "HSE06-D3(BJ) against r²SCAN+rVV10": {"on_each_member's_sign": {"agree": 2, "disagree": 0}, "on_each_pair's_order": {"agree": 0, "disagree": 0, "too_close_to_tell": 1}, "mean_difference": 0.035, "mean_absolute_difference_as_percent_of_the_mean_size": 6.0, "mean_absolute_difference_in_changes_between_members_as_percent_of_their_mean_size": 104.5}, "rev-vdW-DF2 against r²SCAN+rVV10": {"on_each_member's_sign": {"agree": 2, "disagree": 0}, "on_each_pair's_order": {"agree": 1, "disagree": 0}, "mean_difference": -0.64, "mean_absolute_difference_as_percent_of_the_mean_size": 33.2, "mean_absolute_difference_in_changes_between_members_as_percent_of_their_mean_size": 209.1}, "RPBE against r²SCAN+rVV10": {"on_each_member's_sign": {"agree": 2, "disagree": 0}, "on_each_pair's_order": {"agree": 1, "disagree": 0}, "mean_difference": -0.64, "mean_absolute_difference_as_percent_of_the_mean_size": 33.2, "mean_absolute_difference_in_changes_between_members_as_percent_of_their_mean_size": 236.4}}}, {"quantity": "the reaction energy, in eV", "methods_and_checks": ["Plane-wave PAW DFT on slabs in the DFT code, with no zero-point terms. A learned potential proposed the structures, r²SCAN+rVV10 converged them, and any other method is a single point on those. This sort of step missed our check against measurements. Against 6 measured barriers to the desorption of H₂ from Si, Ge and diamond, and of HCl and HBr from Ge, with zero-point terms added and the lowest of our mechanisms for each, r²SCAN+rVV10 was off by 0.33 eV on average (15% of their mean size), and too high in 4. On the same structures the error was 0.34 eV (15%) in HSE06-D3(BJ), 0.43 eV (19%) in rev-vdW-DF2, 0.49 eV (21%) in RPBE. Of 8 differences over 0.3 eV between those cases, r²SCAN+rVV10 had the right sign in 8, and was off by 0.63 eV (39%) on average. Most of the references rest on desorption peaks with an assumed prefactor, and are uncertain by about 15%. The largest misses, on diamond, are each for one mechanism. RPBE has no dispersion term, so can put a state that dispersion binds, as it does a large adsorbed molecule, far too high. The methods' agreement is therefore also counted without it."], "members": [{"member": "Ge, at neighbouring atoms of two dimers in one row (Ge–H and Ge–H)", "note": "Its own record lists a doubt.", "r²SCAN+rVV10": 0.83, "HSE06-D3(BJ)": 0.72, "rev-vdW-DF2": 0.27, "RPBE": 0.12}, {"member": "Si, at neighbouring atoms of two dimers in one row (Si–H and Si–H)", "note": "Its own record lists a doubt.", "r²SCAN+rVV10": 1.8, "HSE06-D3(BJ)": 1.72, "rev-vdW-DF2": 1.35, "RPBE": 1.19}], "agreement": {"margin": 0.03, "all methods but RPBE": {"on_each_member's_sign": {"agree": 2, "disagree": 0}, "on_each_pair's_order": {"agree": 1, "disagree": 0}}, "all methods": {"on_each_member's_sign": {"agree": 2, "disagree": 0}, "on_each_pair's_order": {"agree": 1, "disagree": 0}}, "HSE06-D3(BJ) against r²SCAN+rVV10": {"on_each_member's_sign": {"agree": 2, "disagree": 0}, "on_each_pair's_order": {"agree": 1, "disagree": 0}, "mean_difference": -0.095, "mean_absolute_difference_as_percent_of_the_mean_size": 7.2, "mean_absolute_difference_in_changes_between_members_as_percent_of_their_mean_size": 3.1}, "rev-vdW-DF2 against r²SCAN+rVV10": {"on_each_member's_sign": {"agree": 2, "disagree": 0}, "on_each_pair's_order": {"agree": 1, "disagree": 0}, "mean_difference": -0.505, "mean_absolute_difference_as_percent_of_the_mean_size": 38.4, "mean_absolute_difference_in_changes_between_members_as_percent_of_their_mean_size": 11.3}, "RPBE against r²SCAN+rVV10": {"on_each_member's_sign": {"agree": 2, "disagree": 0}, "on_each_pair's_order": {"agree": 1, "disagree": 0}, "mean_difference": -0.66, "mean_absolute_difference_as_percent_of_the_mean_size": 50.2, "mean_absolute_difference_in_changes_between_members_as_percent_of_their_mean_size": 10.3}}}]}